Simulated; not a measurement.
{"formula": "CaIrSiO6", "space_group": "P-31c", "property": "effective masses", "method": {"name": "r²SCAN without spin–orbit coupling or phonons, as the bare bands' conductivity masses, averaged over each edge's carriers at 300 K", "program": "The DFT code and BoltzTraP2 26.3.1", "known_error": "We have no test on magnets or on bands as narrow as its holes', whose masses depend strongly on the functional, and whose real carriers often hop as small polarons."}, "notes": ["A carrier's mass is the harmonic mean over directions.", "The distance to the next band is the least at one k-point, among the states within 0.1 eV of the edge.", "The masses are averaged over magnetic domains.", "Spin–orbit coupling on its heavy atoms can change the masses markedly.", "The moments are held in their order, which a real crystal may have lost at 300 K. Another order, even of nearly the same energy, can halve or double a heavy mass.", "The remaining notes are on the crystal's structure and ground state.", "The magnetic orders were compared without spin–orbit coupling, which is strong on Ir, and can change which is lowest.", "r²SCAN can choose the wrong magnetic order, or give one to a crystal that really has none."], "caution": "Some of these results are doubtful; see the notes after them.", "structure": {"cell": {"a": 4.924, "c": 10.038}, "sites": [["Ca", "2b", 0, 0, 0], ["Ir", "2c", "1/3", "2/3", 0.25], ["Si", "2d", "2/3", "1/3", 0.25], ["O", "12i", 0.0218, 0.3805, 0.65]], "relaxed_in": "r²SCAN", "starting_structure": "a calculated one from the Alexandria database"}, "values": {"electron_mass_mₑ": 2.9, "electron_masses_by_direction_mₑ": {"in the ab plane": 2.1, "along c": 9.2}, "electron_density_of_states_mass_mₑ": 3.2, "effective_density_of_conduction_states_at_300_K_per_cm3": 1.5e+20, "distance_to_the_next_conduction_band_of_its_spin_eV": 0.0, "hole_mass_mₑ": 4.5, "hole_masses_by_direction_mₑ": {"in the ab plane": 4.5, "along c": 4.5}, "hole_density_of_states_mass_mₑ": 4.4, "effective_density_of_valence_states_at_300_K_per_cm3": 2.3e+20, "distance_to_the_next_valence_band_of_its_spin_eV": 0.0}, "ground_state": {"method": "r²SCAN", "program": "dft", "energy_above_hull_meV_per_atom": 73, "magnetic_order": "antiferromagnetic", "kind_of_order_is_decided_in_this_method": false}, "notes_on_the_results": {"notes": ["The gap of these bands, 0.53 eV, is well under HSE06's, 1.70, but HSE06 can overstate the gaps of such compounds, so either may be the nearer.", "The real crystal may be a metal, without these band edges.", "The magnetic cell is twice as large as the crystal's primitive cell. That folds the bands, so the next band can be the same one, brought from another wavevector.", "The remaining notes are on the crystal's structure and ground state.", "The magnetic order is undecided, since the states that were compared may fill their orbitals differently.", "Without a U, the gap in r²SCAN of a compound with moments on an open d shell can be several times too narrow."]}, "run_times": {"this_property": ["r²SCAN single point with band energies, 5 runs (36 atoms, 96 k-points, spin-polarised): from 35 s (bands at 44 k-points) to 2.1 min (bands at 320 k-points) on 16 vCPUs, summing to 7.0 min.", "BoltzTraP2, band interpolation and Boltzmann transport (36 atoms, 20 bands, 327 irreducible k-points): 6 s on 4 vCPUs (AMD EPYC).", "Together these used 1.9 vCPU-hours."]}}